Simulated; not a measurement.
{"formula": "La2MgCo", "space_group": "C2/m", "property": "Bader charges", "method": {"name": "r²SCAN, with Bader's analysis of the density", "program": "our DFT code", "known_error": "In our tests on over 100 crystals, our DFT code's and VASP's mean charges of an element differed by 0.01 e in the median, and by about 0.3 e at most, in perchlorates, where our DFT code's match a calculation with all the electrons."}, "notes": ["A Bader charge is not an oxidation state: in a salt it's usually smaller, and in an alloy it also counts how the atoms share the space.", "Our own script averages the atoms' charges, and gives any maximum of the density on a bond between two like atoms of a non-metal or metalloid to those atoms.", "Electrons between the atoms, as in an electride, count as an atom's unless the density has a maximum there.", "The remaining notes are on the crystal's structure and ground state.", "r²SCAN puts the magnetic metals Cr, Fe and Co too low in energy beside many of their compounds, so one that has been made can seem unstable, most of all where that element is among its competing phases."], "caution": "The crystal's structure or ground state is in some doubt; see the notes after the results.", "values": {"mean_charges_e": {"La": 0.74, "Mg": 0.04, "Co": -1.52}, "mean_basin_volumes_Å3": {"La": 31.2, "Mg": 26.3, "Co": 22.6}}, "structure": {"cell": {"a": 17.212, "b": 3.813, "c": 7.38, "beta": 113.1}, "sites": [["La", "4i", 0.137, 0, 0.1162], ["La", "4i", 0.1616, 0, 0.6527], ["Mg", "4i", 0.4892, 0, 0.2682], ["Co", "4i", 0.3144, 0, 0.0755]], "relaxed_in": "r²SCAN", "starting_structure": "a calculated one from the Alexandria database"}, "ground_state": {"method": "r²SCAN", "program": "our DFT code", "energy_above_hull_meV_per_atom": 76, "magnetic_order": "none"}, "notes_on_the_results": {"notes": ["The remaining notes are on the crystal's structure and ground state.", "Started from a learned potential's guess instead, DFT relaxes the crystal into another form, with space group C2/m and 28.38 Å³ per atom, which is 24 meV per atom lower.", "Another structure of this formula, one from Alexandria in space group C2/m too, with much the same sites, lies 23 meV per atom below the crystal."]}, "run_times": {"this_property": ["Our DFT code, r²SCAN single point with Bader charges (8 atoms, 450 k-points): 19 s on 16 vCPUs (AMD EPYC)."]}}